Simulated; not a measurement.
{"formula": "TaPt5", "space_group": "Cmmm", "property": "relaxed structure and formation energy", "method": {"name": "r²SCAN", "program": "our DFT code", "known_error": "On alloys and other crystals with few anions or none in our tests, it missed measured formation enthalpies by 0.05 eV per atom and volumes by 1.5% on average. Its competing phases and elements may have used any of our builds. Put on one zero, their energies agreed within 0.13 meV per atom in nine of ten, but about one magnetic run in fifty ended in another state."}, "notes": ["A learned potential took the relaxation's first steps, and DFT finished it. No distortion of lower symmetry was looked for, except any that an order of spins or orbitals brings, so the crystal may be unstable against one.", "The values with spin–orbit coupling rest on a further run, with no atom moved. All the others leave it out. In our tests on six compounds, our DFT code and VASP differed by 0.01 eV per atom on average in the coupling's effect on the formation energy.", "The hull is built from a list of measured and predicted phases of these elements, in the same method. Most of those were relaxed by a learned potential and then loosely by DFT, which in a few left the potential's cell as it was.", "In our tests the cohesive energies of 22 transition metals missed by 0.4 eV per atom on average, and a compound carries its elements' errors in proportion.", "The states at the Fermi level are averaged over about 0.1 eV.", "A label such as Pt1 counts that element's sites, in the structure's order.", "The formation energy is relative to bcc Ta and fcc Pt."], "values": {"formation_energy_eV_per_atom": -0.566, "energy_above_hull_meV_per_atom": 9, "cohesive_energy_eV_per_atom": 6.63, "band_gap_eV": 0.0, "states_at_fermi_level_per_eV_per_atom": 0.68, "unenhanced_sommerfeld_coefficient_mJ_per_K2_per_mol_of_atoms": 1.6, "density_g_per_cm3": 20.58, "volume_Å3_per_atom": 15.55, "magnetic_order": "none", "formation_energy_with_spin_orbit_eV_per_atom": -0.545, "band_gap_with_spin_orbit_eV": 0.0, "states_at_fermi_level_with_spin_orbit_per_eV_per_atom": 0.68, "dimensions_of_bonding": 3, "is_polar": false, "nearest_neighbours_Å": {"Ta–Pt": 2.72, "Pt–Pt": 2.74}, "neighbours": {"Ta": "12 Pt (4 at 2.72, 4 at 2.79 and 4 at 2.81 Å) [cuboctahedron]", "Pt1": "8 Pt (4 at 2.74 and 4 at 2.77 Å) and 4 Ta at 2.81 Å [cuboctahedron]", "Pt2": "2 Ta at 2.72 Å and 10 Pt at 2.74 to 2.93 Å [cuboctahedron]", "Pt3": "10 Pt at 2.77 to 2.90 Å and 2 Ta at 2.79 Å [cuboctahedron]"}, "shortest_distances_of_other_pairs_Å": {"Ta–Ta": 3.93}, "lowest_mixture_of_other_formulas": [{"formula": "TaPt8", "space_group": "I4/mmm", "share_of_atoms": 0.6, "formation_energy_eV_per_atom": -0.445, "structure_is_by_analogy": true}, {"formula": "TaPt3", "space_group": "P2_1/m", "share_of_atoms": 0.4, "formation_energy_eV_per_atom": -0.769, "structure_is_from": "the Materials Project"}], "energy_above_that_mixture_meV_per_atom": 9}, "structure": {"cell": {"a": 3.931, "b": 11.835, "c": 4.01}, "sites": [["Ta", "2a", 0, 0, 0], ["Pt", "2c", 0.5, 0, 0.5], ["Pt", "4i", 0, 0.3416, 0], ["Pt", "4j", 0, 0.1645, 0.5]], "relaxed_in": "r²SCAN", "before_relaxation": {"source": "a calculated one from the Alexandria database", "space_group": "Cmmm", "cell": {"a": 3.965, "b": 11.906, "c": 4.044}, "sites": [["Ta", "2a", 0, 0, 0], ["Pt", "2c", 0.5, 0, 0.5], ["Pt", "4i", 0, 0.3414, 0], ["Pt", "4j", 0, 0.1645, 0.5]]}}, "notes_on_the_results": {"notes": ["Another structure of this formula, one from Alexandria in space group C2/m, lies 1 meV per atom below the crystal, which counts as a tie, and has nearly the same volume.", "The relaxed crystal is itself among the listed phases, one from Alexandria.", "No lower state came from starting with parallel spins."]}, "run_times": {"relaxation_and_ground_state": ["The learned potential PET-MAD, first guess at the structure, which DFT may not use (6 atoms): 12 s on 4 vCPUs (Intel Xeon).", "Our DFT code, r²SCAN single point, 5 runs (6 atoms): from 7 s (120 k-points, spin-polarised) to 30 s (900 k-points) on 4 vCPUs, summing to 89 s.", "Our DFT code, r²SCAN relaxation (6 atoms, 400 k-points, 6 steps): 14 s on 4 vCPUs (Intel Xeon).", "Our DFT code, r²SCAN relaxation (6 atoms, 900 k-points, 4 steps): 10 s on 16 vCPUs (Intel Xeon).", "Our DFT code, r²SCAN single point with band energies (6 atoms, 480 k-points, bands at 358 k-points): 10 s on 16 vCPUs (Intel Xeon).", "Our DFT code, r²SCAN single point with density of states (6 atoms, 300 k-points, 2,400-point k-mesh for the density of states): 24 s on 4 vCPUs (Intel Xeon).", "Our DFT code, r²SCAN+SOC single point with density of states (6 atoms, 300 k-points, 2,400-point k-mesh for the density of states): 30 s on 16 vCPUs (AMD EPYC).", "Together these used 23 vCPU-minutes."]}}